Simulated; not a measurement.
{"formula": "Ca2IrAu3Ga4", "space_group": "P-4m2", "property": "plasma frequency and Fermi velocity", "method": {"name": "r²SCAN", "program": "The DFT code and BoltzTraP2 26.3.1", "known_error": "In our tests on 28 metals, its plasma frequencies missed the measured ones by 13% in the median and were mostly too high, most of all in the magnets Fe and FeSn, at 1.7 and 2.6 times the measured."}, "notes": ["BoltzTraP2 interpolated the bands from 270 irreducible k-points. The sums over the Fermi surface are at 300 K, without spin–orbit coupling. The plasma frequency is Drude's, unscreened. All electrons are taken to have one mean free path λ, which isn't calculated. Correlations that make electrons heavier are left out."], "values": {"plasma_frequency_eV": 4.63, "rms_fermi_velocity_1e5_m_per_s": 6.79, "resistivity_times_mean_free_path_1e-16_ohm_m2": 16.4, "lowest_plasma_frequency_eV": 3.03, "highest_plasma_frequency_eV": 5.25, "resistivity_times_mean_free_path_along_best_axis_1e-16_ohm_m2": 12.9, "resistivity_times_mean_free_path_along_worst_axis_1e-16_ohm_m2": 36.1}, "structure": {"cell": {"a": 4.153, "c": 11.213}, "sites": [["Ca", "2g", 0, 0.5, 0.2463], ["Ir", "1a", 0, 0, 0], ["Au", "1b", 0.5, 0.5, 0], ["Au", "2g", 0, 0.5, 0.6445], ["Ga", "1c", 0.5, 0.5, 0.5], ["Ga", "1d", 0, 0, 0.5], ["Ga", "2g", 0, 0.5, 0.8702]], "relaxed_in": "r²SCAN", "starting_structure": "a calculated one from the Alexandria database"}, "ground_state": {"method": "r²SCAN", "program": "dft", "energy_above_hull_meV_per_atom": 40, "magnetic_order": "none"}, "notes_on_the_results": {"notes": ["The plasma frequency is 5.25 eV in the ab plane and 3.03 along c, with a root mean square of 4.63. On their own k-mesh, these sums have 0.34 states per eV and atom at the Fermi level.", "The resistivity times λ is 12.9 × 10⁻¹⁶ Ω m² in the ab plane and 36.1 along c, with a harmonic mean of 16.4."]}, "run_times": {"this_property": ["r²SCAN single point with band energies (10 atoms, 256 k-points, bands at 50 k-points): 46 s on 4 vCPUs (Intel Xeon).", "r²SCAN single point with band energies, 4 runs (10 atoms, 256 k-points): from 20 s (bands at 105 k-points) to 51 s (bands at 320 k-points) on 16 vCPUs (Intel Xeon), summing to 2.7 min.", "BoltzTraP2, band interpolation and Boltzmann transport, 3 runs (10 atoms, 9 bands): from 7 s (50 irreducible k-points) to 9 s (270 irreducible k-points) on 4 vCPUs (Intel Xeon), summing to 24 s.", "Together these used 47 vCPU-minutes."]}}